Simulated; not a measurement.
{"step": "SiH3Cl* → SiH2Cl* + H*", "covered_by": "Cl*, 14 in the cell, or 9.2 a nm²", "face": "TaSi₂(10-12)", "about": "Part of a network of reactions for the thermal atomic layer deposition of TaSi2 on itself. The slab was cut from the crystal at rev-vdW-DF2's lattice (a = 4.800, c = 6.586 Å), and is 7.6 Å thick, with its lowest 52% of atoms held and Si outermost. In rev-vdW-DF2 it had the lowest surface energy of 24 endings of 6 low-index faces that aren't polar, each in its smallest cell, at chemical potentials midway between those of the film's equilibria with its two neighbouring solids. In rev-vdW-DF2's tests of this slab with Cl, CO and an adatom, a finer k-mesh than the energies' moved an energy of adsorption by up to 0.009 eV (0.6%), a wider cell (where the site was the same) by 0.01 eV (0.7%), and more held layers by 0.06 eV (3.8%), where the percentages are of those energies' mean size.", "method": "Plane-wave PAW DFT in our DFT code. rev-vdW-DF2 made the structures and vibrations, from starts that learned potentials proposed, and r²SCAN+rVV10, optB88-vdW and RPBE are single points on those structures. optB88-vdW is close kin to rev-vdW-DF2, so their agreement shows little. RPBE has no dispersion, so it binds large fragments too weakly, to the slab and to each other. A star marks what is adsorbed. Energies are electronic, with no zero-point energy unless they say so. PET-MAD ran with D3 dispersion. The slab is Ta27Si60, with its lowest 45 atoms held, in a cell of 1.53 nm² by 25 Å, with a dipole correction. Its k-mesh is 2×2 shifted for structures and 3×3 shifted for energies, which are extrapolated from a Gaussian smearing of 0.2 eV. Each energy had a search for lower electronic states. rev-vdW-DF2's also tested for a magnet, and the other methods have spin only where it found one. In a bond or a structure the slab's atoms are marked (s) and the layer's (l), and z is from the slab's highest atom under the layer alone. Atoms count as bonded within 1.22 times the sum of their covalent radii plus 0.1 Å, and hollows of different stacking aren't told apart. Wavenumbers are with the slab held still, so by the reduced mass the stretch of a bond to one of its atoms is too low, by up to about half where that atom is much the lighter. The layer is held still too, so the stretch of a heavy atom's bond to one of its light atoms can be several times too low. The layer's copies are spectators, and whatever the equation names is added to them. Every structure has that same count, which stay whole on the slab but are arranged anew, and its energy is taken against the layer alone, as its own search arranged it, which needn't be the lowest way. What is added can squeeze the spectators into the rest of a small cell, which can cost more than on a wide face at this coverage. Only a metal atom that is added, bare or in a complex, may bond to spectators, and not if one of its ligands is their like. Any other bond to one counts as another species, and so as another step. Whether such a layer would form, or last at a process's temperature, isn't tested here. Each reactant and product is at its lowest found, in a cell of its own with the whole layer. But SiH3Cl* was sought by landing the free molecule, so a lower form may lie behind a barrier. A path may pass through such a form, and the values still count from the given one.", "the_layer_alone_in_rev-vdW-DF2": {"copies_by_their_bonds": {"Cl to 1 Si and 1 Ta": 8, "Cl to 1 Si": 6}, "it_rebuilds_the_face": "It moves atoms of the slab by up to about 1.4 Å."}, "search": "The learned potential PET-MAD began 18 scans and 40 guesses with the bonds half made, tried tops in 112 further arrangements of the spectators, and refined the lowest. DFT tried 2 of its lowest paths, and a lower one may exist. Moves between sites, of the spectators too, are taken to be faster than the step.", "known_errors": ["Against 15 barriers of small molecules on Ru, Rh, Ir and NiAl, derived from measurements (three are those of functionals that match molecular beams, one of them RPBE), the mean absolute error was 0.41 eV (46% of the mean size) in rev-vdW-DF2, 0.50 (55%) in r²SCAN+rVV10, 0.35 (39%) in optB88-vdW and 0.16 (18%) in RPBE. On average rev-vdW-DF2 put the 7 from the gas 0.56 eV (77%) too low, the 5 splittings on the surface 0.29 eV (31%) too low and the 3 recombinations 0.28 eV (22%) too high. In rev-vdW-DF2, 29 differences between them of over 0.2 eV (0.87 on average) were 58% off, and 86% had the right sign. So rev-vdW-DF2 missed our pass mark (0.2 eV and 25%, with differences under 50% off and 85% right in sign). RPBE met it. Trends between faces are barely tested. No measured case had a halogen, a precursor or a large ligand, or was on Mo or a silicide.", "That check is of clean faces. Among spectators only two values were checked, water's binding among O on Ru and CO's barrier to burning among O on Rh (with 0.44 of a layer, against the measured 0.5), and the mean absolute error was 0.18 eV (20% of the mean size) in rev-vdW-DF2, 0.33 (37%) in r²SCAN+rVV10, 0.18 (21%) in optB88-vdW and 0.27 (30%) in RPBE. These are too few for a pass.", "A lower arrangement may exist. A fragment that is no step's reactant has seldom had such a start.", "Of 161 random states and tops on covered faces, a search twice as long from another seed found one lower by over 0.1 eV for 29 (18%), by 1.12 eV at most, and only a higher one for 25. It found one for 1 of the 2 that had none.", "In 14 random cases with no spin in the narrower cells, VASP's r²SCAN+rVV10 gave the saddles' heights over their two ends within 0.008 eV of this program's on average (1.0% of their mean size), and 0.04 eV at worst."], "outcome": "The top is a saddle that was converged on DFT's forces, with a negative curvature along its mode. DFT relaxations from its two sides gave the structures before and after it. Those could stop at 0.05 eV/Å, so either may be a shelf and no true minimum.", "top_above_the_reactants_eV": {"covered": {"r²SCAN+rVV10": 1.65, "optB88-vdW": 1.76, "RPBE": 2.53}, "clean": {"rev-vdW-DF2": 0.04, "r²SCAN+rVV10": 0.05, "optB88-vdW": 0.05, "RPBE": 0.05}}, "top_above_the_free_molecule_eV": {"covered": {"r²SCAN+rVV10": 1.41, "optB88-vdW": 1.4, "RPBE": 2.66, "signs": "agree"}, "clean": {"rev-vdW-DF2": -0.92, "r²SCAN+rVV10": -0.98, "optB88-vdW": -0.75, "RPBE": -0.15}}, "top_above_the_products_eV": {"covered": {"r²SCAN+rVV10": 1.12, "optB88-vdW": 1.18, "RPBE": 1.07}, "clean": {"rev-vdW-DF2": 0.45, "r²SCAN+rVV10": 0.55, "optB88-vdW": 0.37, "RPBE": 0.38}}, "reaction_energy_eV": {"covered": {"rev-vdW-DF2": 0.44, "r²SCAN+rVV10": 0.54, "optB88-vdW": 0.59, "RPBE": 1.46, "range": "1.02 eV, 135% of their mean size (0.15 eV without RPBE)", "signs": "agree"}, "clean": {"rev-vdW-DF2": -0.41, "r²SCAN+rVV10": -0.5, "optB88-vdW": -0.32, "RPBE": -0.33}}, "rise_of_the_top_from_the_clean_face_eV": {"r²SCAN+rVV10": 2.39, "optB88-vdW": 2.16, "RPBE": 2.8, "signs": "agree"}, "rates": {"about": "By transition-state theory, at kT/h over the highest in free energy of the top and the two sides, with no tunnelling, diffusion or count of equivalent paths. Where two fragments meet, a constant is per site, and is to be multiplied by both coverages. The adsorbate's atoms vibrate harmonically on a rigid slab, with imaginary modes and those under 50 cm⁻¹ raised to that, which understates the entropy of what is loosely bound. They leave out the layer's own vibrations and the entropy of its arrangements.", "°C": [200, 300, 400], "forward": {"rev-vdW-DF2_zero_point_change_to_the_top_eV": -0.05, "rev-vdW-DF2_prefactor_over_the_top_at_300_°C_per_s": "1.7e+11", "log10_rate_constant_per_s": {"rev-vdW-DF2": [-5.1, -2.2, -0.2], "r²SCAN+rVV10": [-5.8, -2.8, -0.7], "optB88-vdW": [-7.0, -3.8, -1.6], "RPBE": [-15.1, -10.5, -7.3], "range": [10.0, 8.3, 7.1], "range_without_RPBE": [1.9, 1.6, 1.4]}}, "backward": {"rev-vdW-DF2_zero_point_change_to_the_top_eV": -0.08, "rev-vdW-DF2_prefactor_over_the_top_at_300_°C_per_s": "2.0e+13", "log10_rate_constant_per_s": {"rev-vdW-DF2": [1.9, 3.9, 5.4], "r²SCAN+rVV10": [2.2, 4.2, 5.6], "optB88-vdW": [1.5, 3.6, 5.1], "RPBE": [2.7, 4.6, 5.9], "range": [1.2, 1.0, 0.8], "range_without_RPBE": [0.7, 0.6, 0.5]}}, "from_the_gas": {"about": "Of an ideal gas that is trapped at every collision, and then either leaves or takes this step, on 15 sites a nm². It assumes a free way to where the path begins, which may be a ready hole in the layer, so the real chance may be orders of magnitude lower.", "collisions_per_site_and_s_at_10_Pa": [9900.0, 9000.0, 8300.0], "log10_chance_per_collision_if_the_way_in_is_free": {"rev-vdW-DF2": [-17.7, -15.2, -13.3], "r²SCAN+rVV10": [-18.7, -15.9, -14.0], "optB88-vdW": [-18.6, -15.9, -13.9], "RPBE": [-32.0, -26.9, -23.3], "range": [14.3, 11.7, 10.0], "range_without_RPBE": [1.0, 0.7, 0.7]}}}, "in_rev-vdW-DF2": {"apart": {"SiH3Cl*": "it lies clear of the slab", "H*": "H to 1 Si and 1 Ta", "SiH2Cl*": "Si to 1 Si"}, "along_the_path": {"before": {"eV_against_the_top_on_the_structures_mesh": -1.03, "parting_Si1–H2_Å": 1.49, "bonded": "it lies clear of the slab"}, "top": {"eV_against_the_top_on_the_structures_mesh": 0.0, "parting_Si1–H2_Å": 1.86, "bonded": "Si to 1 Si; H to 1 Si"}, "after": {"eV_against_the_top_on_the_structures_mesh": -0.76, "parting_Si1–H2_Å": 2.99, "bonded": "Si to 1 Si; H to 1 Si and 1 Ta"}}, "at_the_top": {"bonds_to_the_slab_Å": {"Si1–Si(s)": [2.63]}, "own_bonds_Å": {"Si1–H2": 1.86, "Si1–H3": 1.48, "Si1–H4": 1.49, "Si1–Cl5": 2.06}, "bader_charge_e": -0.27, "bader_charges_e": {"Si1": 2.33, "H2": -0.67, "H3": -0.59, "H4": -0.62, "Cl5": -0.72}, "work_function_eV": {"the_layer_alone": 5.46, "with_it": 5.4}, "wavenumbers_cm-1": "557i 64 67 131 140 216 485 512 659 674 735 880 1704 2174 2231", "to_the_nearest_spectators_Å": ["H4–Cl(l) 2.92", "Si1–Cl(l) 2.93", "Si1–Cl(l) 3.40"], "structure_Å": "Si1 0.00 0.00 1.38; H2 0.49 -1.24 0.09; H3 0.25 1.40 1.80; H4 -1.44 -0.34 1.21; Cl5 0.78 -1.25 2.83; Si(s) 0.78 -0.24 -1.11; Cl(l) -3.81 -1.89 1.91; Cl(l) 2.75 0.72 0.66; Cl(l) -2.34 2.46 1.63"}}, "notes": ["SiH3Cl* is bound differently on the clean face (Si to 1 Si and 2 Ta; H to 1 Ta (×2)), so the two faces' values are of unlike states.", "In RPBE the reactant lies above the free molecule at this structure, so barriers and rates from that state mean little there."], "doubts": ["Some of these results are doubtful; see the notes after them."], "notes_on_the_results": {"doubts": ["SiH3Cl*, with the layer, moves an atom of the slab by about 2.01 Å, so it doesn't simply lie on the face as that was cut.", "On PET-MAD 7 of 40 starts of SiH3Cl* on the clean face broke up, so it may split as it lands. Its state is only the lowest that stayed whole.", "H*, with the layer, moves an atom of the slab by about 1.41 Å, so it doesn't simply lie on the face as that was cut.", "SiH2Cl*, with the layer, moves an atom of the slab by about 1.34 Å, so it doesn't simply lie on the face as that was cut.", "The top, with the layer, moves an atom of the slab by about 1.33 Å, so it doesn't simply lie on the face as that was cut.", "The layer itself may not last. In rev-vdW-DF2 a structure of it in which one of the slab's atoms left its site lay 0.32 eV lower, and was set aside."]}, "run_times": ["a search for a fragment's layers with the learned potential PET-MAD (108 atoms): 3,490 s on 16 vCPUs (AMD EPYC).", "anneals by molecular dynamics, and relaxations with a learned potential, and not DFT (101 atoms): 125 s on one shared H100.", "relaxations with a learned potential, and not DFT (101 atoms): 1 s on one shared H100.", "rev-vdW-DF2 relaxation of a slab in our DFT code, 5 runs (101 atoms): 120 to 217 s each on 16 vCPUs (AMD EPYC, Intel Xeon).", "rev-vdW-DF2 single point on a slab in our DFT code, with a search for lower electronic states, 3 runs (101 to 106 atoms): 53 to 656 s each on 16 vCPUs (AMD EPYC, Intel Xeon).", "a search for a fragment's poses with the learned potential PET-MAD (92 atoms): 499 s on 16 vCPUs (AMD EPYC).", "a search for a step's saddles with the learned potential PET-MAD, 2 runs (92 to 106 atoms): 493 to 2,466 s each on 16 vCPUs (AMD EPYC, Intel Xeon).", "a search for a fragment's poses among spectators with the learned potential PET-MAD (106 atoms): 906 s on 16 vCPUs (AMD EPYC).", "rev-vdW-DF2 search for a saddle and its ends in our DFT code, with the learned potential PET-MAD choosing the steps (106 atoms): 754 s on 16 vCPUs (AMD EPYC).", "r²SCAN+rVV10 single point on a slab in our DFT code, with a search for lower electronic states, 2 runs (101 to 106 atoms): 231 to 291 s each on 16 vCPUs (AMD EPYC).", "optB88-vdW single point on a slab in our DFT code, with a search for lower electronic states, 2 runs (101 to 106 atoms): 80 to 100 s each on 16 vCPUs (AMD EPYC).", "RPBE single point on a slab in our DFT code, with a search for lower electronic states, 2 runs (101 to 106 atoms): 56 to 100 s each on 16 vCPUs (AMD EPYC, Intel Xeon).", "rev-vdW-DF2 force constants of an adsorbate by finite differences in our DFT code (106 atoms): 1,491 s on 16 vCPUs (Intel Xeon)."]}